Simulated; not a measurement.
{"formula": "As2P", "space_group": "Cm", "property": "band gap under pressure", "method": {"name": "r²SCAN+rVV10, from cells of slightly less and more volume with the shape and atoms relaxed, at 0 K", "program": "dft", "known_error": "In our tests of r²SCAN on nine mostly stiff crystals without moments, the gap's dE/d ln V was on average 1.0 eV from the measured one and its dE/dP 7 meV per GPa, though a soft crystal's error per GPa can be many times that."}, "notes": ["Its molecules, chains or layers are only weakly bound to one another, so the modulus, and any slope per GPa, is rough."], "caution": "The crystal's structure or ground state is in some doubt; see the notes after the results.", "structure": {"cell": {"a": 11.093, "b": 3.514, "c": 8.303, "beta": 121.57}, "sites": [["As", "2a", 0, 0, 0], ["As", "2a", 0.1767, 0, 0.646], ["As", "2a", 0.3685, 0, 0.5766], ["As", "2a", 0.7871, 0, 0.3364], ["P", "2a", 0.5405, 0, 0.2168], ["P", "2a", 0.7522, 0, 0.869]], "relaxed_in": "r²SCAN+rVV10", "starting_structure": "a calculated one from the Alexandria database"}, "values": {"gap_slope_with_pressure_meV_per_GPa": -131, "gap_slope_with_log_volume_eV": 3.17, "least_direct_gap_slope_with_log_volume_eV": 3.44, "hydrostatic_bulk_modulus_GPa": 24.1}, "ground_state": {"method": "r²SCAN+rVV10", "program": "dft", "energy_above_hull_meV_per_atom": 41, "band_gap_eV": 0.36, "magnetic_order": "none"}, "notes_on_the_results": {"notes": ["With 1% less and more volume (steps of 0.01 in ln V), and the shape and atoms relaxed, the pressure changes by +0.25 and −0.23 GPa, which is a bulk modulus of 24.1 GPa. Each 1% of volume changes a by 0.55%, b by 0.04% and c by 0.61%, and the angles too.", "The r²SCAN+rVV10 gap changes by −31 meV when squeezed and by +32 meV when stretched, so dE/d ln V is 3.17 eV and dE/dP is −131.4 meV per GPa.", "The least direct gap changes by −34 meV when squeezed and by +35 meV when stretched, so its dE/d ln V is 3.44 eV and its dE/dP is −142.6 meV per GPa.", "The remaining notes are on the crystal's structure and ground state.", "In r²SCAN+rVV10, a gap as narrow as this crystal's is often half the real one, or less."]}, "run_times": {"this_property": ["r²SCAN+rVV10 relaxation in a fixed cell, 7 runs (6 atoms, 288 k-points): from 7 s (1 step) to 32 s (6 steps) on 16 vCPUs, summing to 2.1 min.", "r²SCAN+rVV10 single point with band energies, 3 runs (6 atoms, 180 k-points, bands at 66 k-points): 30 to 31 s each on 4 vCPUs (Intel Xeon), summing to 92 s.", "Together these used 40 vCPU-minutes."]}}